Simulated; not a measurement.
{"formula": "TiFeNi6", "space_group": "P4/mmm", "property": "magnetic moments under pressure", "method": {"name": "r²SCAN, from cells of slightly less and more volume with the shape and atoms relaxed, at 0 K", "program": "dft", "known_error": "In our tests of r²SCAN on three strongly magnetic metals, the net moment's fall with pressure was within 12% of the measured one in two of them, but three times too small in YFe₂, and in 29 crystals whose d ln m/d ln V was 1 or more, another meta-GGA found no magnetic order in half, and typically differed by a factor of two in the rest."}, "notes": ["The remaining notes are on the crystal's structure and ground state.", "r²SCAN puts the magnetic metals Cr, Fe and Co too low in energy beside many of their compounds, so one that has been made can seem unstable, most of all where that element is among its competing phases.", "r²SCAN can give a metal moments that are too large, or that the real one lacks, and can choose the wrong order."], "values": {"log_moment_slope_with_log_volume": 0.71, "hydrostatic_bulk_modulus_GPa": 211}, "structure": {"cell": {"a": 5.018, "c": 3.536}, "sites": [["Ti", "1a", 0, 0, 0], ["Fe", "1c", 0.5, 0.5, 0], ["Ni", "2f", 0, 0.5, 0], ["Ni", "4k", 0.2528, 0.2528, 0.5]], "relaxed_in": "r²SCAN", "starting_structure": "a calculated one from the Alexandria database"}, "ground_state": {"method": "r²SCAN", "program": "dft", "energy_above_hull_meV_per_atom": 36, "magnetic_order": "ferromagnetic"}, "notes_on_the_results": {"notes": ["With 2% less and more volume (steps of 0.02 in ln V), and the shape and atoms relaxed, in the same magnetic order, the pressure changes by +4.43 and −4.03 GPa, which is a bulk modulus of 211 GPa. Each 1% of volume changes a by 0.34% and c by 0.32%.", "The integral of the spin density's size, which is 0.84 μB per atom, changes by −1.41% when squeezed and by +1.45% when stretched, so d ln m/d ln V is 0.71. The net moment changes by −0.032 and +0.032 μB per formula unit."]}, "run_times": {"this_property": ["r²SCAN relaxation in a fixed cell, 5 runs (8 atoms, 980 k-points, spin-polarised): from 11 s (1 step) to 21 s (3 steps) on 16 vCPUs (AMD EPYC), summing to 74 s."]}}